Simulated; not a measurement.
{"formula": "ZnP2O6", "space_group": "C2/c", "property": "point defect", "of": {"defect": "O vacancy", "site": ["O", "8f", 0.148, 0.494, 0.4584]}, "method": {"name": "DD-RSH-CAM supercell at one k-point, with the atoms held where r²SCAN left them after a search in PBEsol, and corrected for its size", "program": "VASP 6.6.1, with our DFT code for the band gap and the permittivities, and pydefect 0.10.1 for the correction", "known_error": "Seven anion vacancies' levels were 0.2 eV from measured ones on average."}, "notes": ["Only the nearest neighbours are listed, so longer bonds may be left out.", "In our tests on nine oxides of Zn, Cd or main-group metals, DD-RSH-CAM's gap was always wider than the measured one, by 0.7 eV on average. So this gap may be too wide, and levels may lie nearer one edge or both than is given.", "The remaining notes are on the crystal's structure and ground state.", "The gap in r²SCAN is typically 20 to 30% too narrow, by our tests."], "caution": "Some of these results are doubtful; see the notes after them.", "structure": {"cell": {"a": 9.752, "b": 8.874, "c": 4.982, "beta": 108.44}, "sites": [["Zn", "4e", 0, 0.117, 0.25], ["P", "8f", 0.2132, 0.4101, 0.241], ["O", "8f", 0.125, 0.0734, 0.6578], ["O", "8f", 0.148, 0.494, 0.4584], ["O", "8f", 0.1495, 0.2571, 0.191]], "relaxed_in": "r²SCAN", "starting_structure": "a measured one from the Crystallography Open Database"}, "values": {"host_band_gap_eV": 9.77, "stable_charges": [2, 0, -1, -2], "further_charges_may_be_stable": true, "transition_levels": [{"charges": "+2/0", "above_valence_band_eV": 5.27, "below_conduction_band_eV": 4.5}, {"charges": "0/-1", "above_valence_band_eV": 7.48, "below_conduction_band_eV": 2.29}, {"charges": "-1/-2", "above_valence_band_eV": 7.75, "below_conduction_band_eV": 2.03}]}, "ground_state": {"method": "r²SCAN", "program": "our DFT code", "energy_above_hull_meV_per_atom": 0, "magnetic_order": "none"}, "notes_on_the_results": {"notes": ["Charges from +2 to −2 were calculated, in a supercell of 72 atoms whose images lie 9.8 Å apart. There, at one mean-value k-point, away from Γ, VASP relaxed 16 defect structures with PBEsol, and then, with r²SCAN, the best at each charge that the defect held. A relaxation stops, often at its first step in the second functional, once it is predicted to gain under 4 meV more in the first or 8 meV in the second, and that gain is counted. One that runs out of steps may have up to 50 meV left. The size correction (after Kumagai and Oba) uses a static permittivity of 5.6 to 7.5 by axis. Of three sites it is on the one that is lowest at a charge of +2, by 0.29 and 0.90 eV in PBEsol. Its other charges were started only there, and on another site its levels may differ.", "VASP then ran DD-RSH-CAM on five of the defect's structures and on the perfect cell, with the atoms held. Those are the states that were stable in r²SCAN or might become so, and the hybrid hasn't tested any other charge. The valence-band top is the perfect cell's highest level, moved by r²SCAN's step from its k-point to the true top, and the gap of 9.8 eV is DD-RSH-CAM's by our DFT code. DD-RSH-CAM's share of exact exchange falls from 100% at short range to 36% at long range, which is the inverse of the crystal's electronic permittivity, and is half way between at 0.3 Å.", "As the Fermi level rises through the gap, the defect's charge seems to go from +2 to 0, then −1, then −2. (+2/0) lies 5.27 eV above the valence-band top and 4.50 eV below the conduction-band bottom. It takes more than one electron at once (negative U), and there the charge +1 lies 1.46 eV higher. (0/−1) lies 7.48 eV above the valence-band top and 2.29 eV below the conduction-band bottom. (−1/−2) lies 7.75 eV above the valence-band top and 2.03 eV below the conduction-band bottom.", "Counting from the valence-band top, the study from r²SCAN's energies, in HSE06's gap of 7.1 eV, has (+2/0) at 3.04 eV; (0/−1) at 5.49 eV; (−1/−2) at 5.79 eV. That puts (+2/0) 4.04 eV, (0/−1) 1.59 eV and (−1/−2) 1.29 eV below HSE06's conduction-band bottom.", "At a charge of +2, one P atom nearby moves 1.0 Å away from the site, and then has 4 O at 1.47 to 1.72 Å, while one other P atom moves 0.9 Å away from the site. At a charge of 0, its 2 nearest P (at first 1.60 Å away) move about 0.25 Å inwards. At a charge of −1, with one unpaired electron and 70% of the atoms' spin on two P and one O, its 2 nearest P (at first 1.60 Å away) move about 0.1 Å inwards. At a charge of −2, its 2 nearest P (at first 1.60 Å away) move by under 0.05 Å on average.", "At a charge of −2, DD-RSH-CAM leaves a force of 1.4 eV/Å, net of any in the perfect cell, on an atom, so that state might gain up to some tenths of an eV by relaxing.", "The study in r²SCAN has these doubts, which the hybrid hasn't tested. A separate search, for the crystal's neutral vacancies, which our DFT code relaxed from a learned potential's guesses, found this defect lower, with a formation energy at the valence-band top of 1.12 eV at a charge of 0, though perhaps on another site. So a stable charge or a level may be missing or wrong here."]}, "run_times": {"this_property": ["Our DFT code, r²SCAN DFPT permittivity and Born charges with their ground state (18 atoms, 48 k-points, further k-points of its own for the field's response): 13 s on 16 vCPUs (AMD EPYC).", "Our DFT code, RPA@r²SCAN dielectric matrix at one q-point with its ground state (18 atoms, 3 k-points, 853 empty bands, 150 eV screening cutoff): 13 s on 16 vCPUs (AMD EPYC).", "Our DFT code, DD-RSH-CAM single point (18 atoms, 30 k-points): 39 s on 16 vCPUs (AMD EPYC).", "Our DFT code, DD-RSH-CAM's screened stand-in single point with band energies (18 atoms, 30 k-points, bands at 3 k-points): 67 s on 16 vCPUs (AMD EPYC).", "Our DFT code, r²SCAN single point (18 atoms, 48 k-points): 9 s on 4 vCPUs (AMD EPYC).", "Our DFT code, HSE06 single point with band energies (18 atoms, 30 k-points, bands at 3 k-points): 57 s on 16 vCPUs (AMD EPYC).", "Our DFT code, r²SCAN single point with band energies (18 atoms, 90 k-points, bands at 4 k-points): 16 s on 4 vCPUs (AMD EPYC).", "Our DFT code, r²SCAN DFPT Γ-point phonons, permittivity and Born charges with their ground state (18 atoms, 48 k-points, further k-points of its own for the field's response): 29 s on 16 vCPUs (AMD EPYC).", "pydefect, finite-size charge corrections, 20 runs: 2 to 4 s each on 4 vCPUs, summing to 47 s.", "Its runs, timed or not, include those on the perfect crystal, and the semilocal search for the defect's structures."]}}